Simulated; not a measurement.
{"material": "SrHfO₃/BaHf₀.₅Ti₀.₅O₃ on SrHfO₃(001)", "family": "junctions of perovskite oxides", "design": {"substrate": "SrHfO3", "face": "001", "first": "SrHfO3", "second": "BaHf0.5Ti0.5O3"}, "junction": "SrHfO₃/BaHf₀.₅Ti₀.₅O₃ on SrHfO₃(001)", "structure": "perovskite", "substrate": "SrHfO₃", "face": "(001)", "method": {"program": "dft", "version": "0.2.0 for most permittivities and relaxations of superlattices", "settings": "PAW at 520 eV. Each layer is relaxed in r²SCAN as a strained bulk crystal. Its band edges are those of a dielectric-dependent hybrid, which is PBE0 with its share of exact exchange set once to the inverse of the layer's electronic permittivity in r²SCAN. r²SCAN adds the shifts from a finer k-mesh and from spin–orbit coupling. The potentials at the atoms of an r²SCAN superlattice line up the two layers, whose middles are held while the interfaces relax, and the barriers are the mean of its two interfaces'."}, "check_against_measurements": {"summary": "The barrier for holes was compared with five measured junctions (Schafranek et al., 2011; Treske et al., 2015; Baniecki et al., 2017; Kim et al., 2019; Hoffmann et al., 2026), which are too few for a verdict. Two of the five are photoemission values that their authors think 0.3 and 0.4 eV too small, and two more junctions were left out since laboratories disagree. Its mean error was 0.58 eV in a value, more than the measured values' mean size of 0.34 eV, and 0.43 eV in a change between two junctions, which beats predicting no change (0.73 eV) only through one of the five. Two barriers calculated as 1.1 eV were measured as 0.16 and 0.30 eV, and one calculated as −0.54 eV as 0.15 eV. HSE06, which hadn't been chosen beforehand, did better on the same five, with 0.37 eV in a value and 0.16 eV in a change. The barrier for electrons did worse than predicting no change, with a mean error of 1.2 eV on six junctions, whose values were derived from valence offsets and gaps, or from tunnelling fits that their authors call underestimates (Kim et al., 2017 and 2019; Cho et al., 2021). Alloys and the gaps are unchecked.", "properties": {"barrier for holes": {"bar": "missed, with too few cases, an error in a change of 0.43 eV, against a bar of 0.35 and 0.73 for predicting no change, and an error in a value of 0.58 eV, against a bar of 0.17", "least_change_taken_as_resolved": "0.75 eV"}}, "failed": {"barrier for electrons": "an error in a change of 0.83 eV, against a bar of 0.13 and 0.27 for predicting no change"}}, "warnings": "An alloy is one small ordered cell, the interfaces are undoped, and the atoms don't vibrate. Whether a layer could be grown, or would relax its strain, separate or take another structure, is untested. Each bulk layer keeps a centre of inversion, so a ferroelectric is calculated unpolarised. The superlattice's free planes can polarise. In five junctions with a titanate, barring their moves in the plane changed the r²SCAN line-up by up to 0.05 eV. Relaxed in the DFT code's r²SCAN, eleven alloys' lattice constants lay from 0.1% below to 0.8% above the interpolated ones, so an alloy's strains can be out by that much. Two B cations in equal amounts are in rock-salt order, whose gap may be far from a random alloy's. The layers share an AO plane at one interface and a BO₂ plane at the other, and the barriers are the mean of the two. Those planes leave no charge even where the cations' valences differ, so any electron gas is left out.", "definitions": "The barrier for electrons is the second layer's conduction edge less the first's, and that for holes is the first's valence edge less the second's. Of the four methods, the last is the result, and the only one that the check against measurements speaks of. The substrate only sets the lattice in the plane. Strain is positive under tension, against a lattice that in an alloy is interpolated linearly between calculated ones.", "barriers_from_the_first_layer_into_the_second_eV": {"r²SCAN": {"electrons": -1.675, "holes": -0.199}, "HSE06": {"electrons": -1.628, "holes": -0.235}, "dielectric-dependent hybrid": {"electrons": -1.795, "holes": -0.503}, "that hybrid with spin–orbit coupling": {"electrons": -1.762, "holes": -0.461}}, "calculated_alignment": "straddling (type I)", "layers": [{"material": "SrHfO₃", "is_an_ordered_model_of_an_alloy": false, "strains_along_the_cell_vectors_in_the_plane_percent": [0.0, 0.0], "principal_strains_in_the_plane_percent": [0.0, 0.0], "strain_along_the_growth_percent": -0.1, "mean_bonds_A": {"Hf–O": 2.082}, "mean_B_O_B_angles_degrees": {"in the plane": 158.0, "across the plane": 157.3}, "electronic_permittivity_r2scan": 4.08, "share_of_exact_exchange": 0.245, "orbitals_of_the_edges_r2scan": {"valence": {"O 2p": 0.979, "Hf 5p": 0.009, "Hf 4f": 0.009}, "conduction": {"O 2p": 0.023, "Hf 5d": 0.977}}, "gap_eV": {"r²SCAN": 4.762, "HSE06": 5.842, "dielectric-dependent hybrid": 6.542, "that hybrid with spin–orbit coupling": 6.437}, "structure_before_relaxing_A": {"symbols": ["O", "O", "O", "O", "O", "O", "O", "O", "O", "O", "O", "O", "Hf", "Hf", "Hf", "Hf", "Sr", "Sr", "Sr", "Sr"], "cell": [[5.78, 0.0, 0.0], [0.0, 5.78, 0.0], [0.0, 0.0, 8.174]], "positions": [[1.3005, 1.5895, -0.204354], [4.1905, 1.3005, 0.204354], [1.5895, 4.4795, -0.204354], [4.4795, 4.1905, 0.204354], [0.288995, 0.0, 2.0435], [2.601005, 2.89, 2.0435], [1.3005, 1.5895, 4.291354], [4.1905, 1.3005, 3.882646], [1.5895, 4.4795, 4.291354], [4.4795, 4.1905, 3.882646], [-0.288995, 0.0, 6.1305], [3.178995, 2.89, 6.1305], [0.0, 0.0, 0.0], [2.89, 2.89, 0.0], [0.0, 0.0, 4.087], [2.89, 2.89, 4.087], [2.89, 0.0, 2.0435], [0.0, 2.89, 2.0435], [2.89, 0.0, 6.1305], [0.0, 2.89, 6.1305]]}, "structure_after_relaxing_A": {"symbols": ["O", "O", "O", "O", "O", "O", "O", "O", "O", "O", "O", "O", "Hf", "Hf", "Hf", "Hf", "Sr", "Sr", "Sr", "Sr"], "cell": [[5.78, 0.0, 0.0], [0.0, 5.78, 0.0], [0.0, 0.0, 8.165971]], "positions": [[1.258834, 1.631939, 7.868337], [4.148834, 1.258061, 0.297634], [1.631166, 4.521939, 7.868337], [4.521166, 4.148061, 0.297634], [0.401186, 0.085236, 2.041493], [2.488814, 2.975236, 2.041493], [1.258834, 1.631939, 4.380619], [4.148834, 1.258061, 3.785352], [1.631166, 4.521939, 4.380619], [4.521166, 4.148061, 3.785352], [5.378814, -0.085236, 6.124478], [3.291186, 2.804764, 6.124478], [0.0, -0.0, 0.0], [2.89, 2.89, 0.0], [0.0, -0.0, 4.082985], [2.89, 2.89, 4.082985], [2.920669, -0.14694, 2.041493], [-0.030669, 2.74306, 2.041493], [2.859331, 0.14694, 6.124478], [0.030669, 3.03694, 6.124478]]}}, {"material": "BaHf₀.₅Ti₀.₅O₃", "is_an_ordered_model_of_an_alloy": true, "strains_along_the_cell_vectors_in_the_plane_percent": [0.03, 0.03], "principal_strains_in_the_plane_percent": [0.03, 0.03], "strain_along_the_growth_percent": -0.16, "mean_bonds_A": {"Hf–O": 2.094, "Ti–O": 1.99}, "mean_B_O_B_angles_degrees": {"in the plane": 180.0, "across the plane": 180.0}, "electronic_permittivity_r2scan": 5.04, "share_of_exact_exchange": 0.198, "orbitals_of_the_edges_r2scan": {"valence": {"O 2p": 1.0}, "conduction": {"O 2p": 0.021, "Hf 5d": 0.251, "Ti 3d": 0.726}}, "gap_eV": {"r²SCAN": 2.888, "HSE06": 3.979, "dielectric-dependent hybrid": 4.243, "that hybrid with spin–orbit coupling": 4.214}, "structure_before_relaxing_A": {"symbols": ["O", "O", "O", "O", "O", "O", "O", "O", "O", "O", "O", "O", "Hf", "Ti", "Ti", "Hf", "Ba", "Ba", "Ba", "Ba"], "cell": [[5.78, 0.0, 0.0], [0.0, 5.78, 0.0], [0.0, 0.0, 8.169303]], "positions": [[1.3005, 1.5895, -0.204241], [4.1905, 1.3005, 0.204241], [1.5895, 4.4795, -0.204241], [4.4795, 4.1905, 0.204241], [0.288988, 0.0, 2.042326], [2.601012, 2.89, 2.042326], [1.3005, 1.5895, 4.288892], [4.1905, 1.3005, 3.880411], [1.5895, 4.4795, 4.288892], [4.4795, 4.1905, 3.880411], [-0.288988, 0.0, 6.126978], [3.178988, 2.89, 6.126978], [0.0, 0.0, 0.0], [2.89, 2.89, 0.0], [0.0, 0.0, 4.084652], [2.89, 2.89, 4.084652], [2.89, 0.0, 2.042326], [0.0, 2.89, 2.042326], [2.89, 0.0, 6.126978], [0.0, 2.89, 6.126978]]}, "structure_after_relaxing_A": {"symbols": ["O", "O", "O", "O", "O", "O", "O", "O", "O", "O", "O", "O", "Hf", "Ti", "Ti", "Hf", "Ba", "Ba", "Ba", "Ba"], "cell": [[5.78, 0.0, 0.0], [0.0, 5.78, 0.0], [0.000411, 0.0, 8.157807]], "positions": [[1.481743, 1.48121, 8.157208], [4.298792, 1.481339, 0.000572], [1.48162, 4.298661, 8.157235], [4.298669, 4.29879, 0.000599], [0.000961, -1.3e-05, 2.091962], [2.889244, 2.889987, 1.986942], [1.408997, 1.408661, 4.079475], [4.371537, 1.40879, 4.078305], [1.408874, 4.37121, 4.079502], [4.371414, 4.371339, 4.078332], [5.77945, 1.3e-05, 6.065845], [2.891167, 2.890013, 6.170865], [0.0, -0.0, 0.0], [2.89, 2.89, 0.0], [0.000206, -0.0, 4.078903], [2.890206, 2.89, 4.078903], [2.890085, 1.3e-05, 2.039453], [0.000121, 2.890013, 2.03945], [2.890326, -1.3e-05, 6.118353], [0.000291, 2.889987, 6.118357]]}}], "superlattice": {"thicknesses_A": {"BaHf₀.₅Ti₀.₅O₃": 22.4, "SrHfO₃": 26.5}, "atoms_held": [1, 3, 6, 8, 11, 14, 17, 20, 23, 26, 29, 31, 34, 36, 39, 42, 45, 48, 51, 53, 56, 59, 63, 66, 70, 73, 76, 79, 82, 85, 89, 92, 95, 98, 102, 105, 108, 111, 115, 118], "structure_before_relaxing_A": {"symbols": ["O", "O", "O", "O", "O", "O", "O", "O", "O", "O", "O", "O", "O", "O", "O", "O", "O", "O", "O", "O", "O", "O", "O", "O", "O", "O", "O", "O", "O", "O", "O", "O", "O", "Hf", "Hf", "Hf", "Ti", "Ti", "Ti", "Ti", "Ti", "Hf", "Hf", "Hf", "Ba", "Ba", "Ba", "Ba", "Ba", "Ba", "Ba", "Ba", "Ba", "Ba", "Ba", "O", "O", "O", "O", "O", "O", "O", "O", "O", "O", "O", "O", "O", "O", "O", "O", "O", "O", "O", "O", "O", "O", "O", "O", "O", "O", "O", "O", "O", "O", "O", "O", "O", "O", "O", "O", "O", "O", "O", "Hf", "Hf", "Hf", "Hf", "Hf", "Hf", "Hf", "Hf", "Hf", "Hf", "Hf", "Hf", "Hf", "Sr", "Sr", "Sr", "Sr", "Sr", "Sr", "Sr", "Sr", "Sr", "Sr", "Sr", "Sr", "Sr"], "cell": [[5.78, 0.0, 0.0], [0.0, 5.78, 0.0], [0.00113, 0.0, 48.973375]], "positions": [[1.482462, 1.48121, 48.972776], [1.481743, 1.48121, 8.157208], [1.482154, 1.48121, 16.315015], [4.299203, 1.481339, 8.158379], [4.299614, 1.481339, 16.316186], [1.482339, 4.298661, 48.972803], [1.48162, 4.298661, 8.157235], [1.482031, 4.298661, 16.315042], [4.29908, 4.29879, 8.158406], [4.299491, 4.29879, 16.316213], [0.000961, 5.779987, 2.091962], [0.001372, 5.779987, 10.249769], [0.001783, 5.779987, 18.407576], [2.889244, 2.889987, 1.986942], [2.889655, 2.889987, 10.144749], [2.890066, 2.889987, 18.302556], [1.408997, 1.408661, 4.079475], [1.409408, 1.408661, 12.237282], [1.409819, 1.408661, 20.395089], [4.371537, 1.40879, 4.078305], [4.371948, 1.40879, 12.236112], [4.372359, 1.40879, 20.393919], [1.408874, 4.37121, 4.079502], [1.409285, 4.37121, 12.237309], [1.409696, 4.37121, 20.395116], [4.371414, 4.371339, 4.078332], [4.371825, 4.371339, 12.236139], [4.372236, 4.371339, 20.393946], [5.77945, 1.3e-05, 6.065845], [5.779861, 1.3e-05, 14.223652], [2.891167, 2.890013, 6.170865], [2.891578, 2.890013, 14.328672], [2.891989, 2.890013, 22.486479], [-0.0, 0.0, 0.0], [0.000411, 0.0, 8.157807], [0.000822, 0.0, 16.315614], [2.890411, 2.89, 8.157807], [2.890822, 2.89, 16.315614], [0.000206, 0.0, 4.078903], [0.000617, 0.0, 12.23671], [0.001028, 0.0, 20.394517], [2.890206, 2.89, 4.078903], [2.890617, 2.89, 12.23671], [2.891028, 2.89, 20.394517], [2.890085, 1.3e-05, 2.039453], [2.890496, 1.3e-05, 10.19726], [2.890907, 1.3e-05, 18.355067], [0.000121, 2.890013, 2.03945], [0.000532, 2.890013, 10.197257], [0.000943, 2.890013, 18.355064], [2.890326, 5.779987, 6.118353], [2.890737, 5.779987, 14.27616], [0.000291, 2.889987, 6.118357], [0.000702, 2.889987, 14.276164], [0.001113, 2.889987, 22.433971], [1.259964, 1.631939, 24.177828], [1.259964, 1.631939, 32.343799], [1.259964, 1.631939, 40.50977], [4.149964, 1.258061, 24.773096], [4.149964, 1.258061, 32.939067], [4.149964, 1.258061, 41.105038], [4.148834, 1.258061, 0.297634], [1.632296, 4.521939, 24.177828], [1.632296, 4.521939, 32.343799], [1.632296, 4.521939, 40.50977], [4.522296, 4.148061, 24.773096], [4.522296, 4.148061, 32.939067], [4.522296, 4.148061, 41.105038], [4.521166, 4.148061, 0.297634], [0.402316, 0.085236, 26.516955], [0.402316, 0.085236, 34.682926], [0.402316, 0.085236, 42.848897], [2.489944, 2.975236, 26.516955], [2.489944, 2.975236, 34.682926], [2.489944, 2.975236, 42.848897], [1.259964, 1.631939, 28.856081], [1.259964, 1.631939, 37.022052], [1.259964, 1.631939, 45.188023], [4.149964, 1.258061, 28.260814], [4.149964, 1.258061, 36.426785], [4.149964, 1.258061, 44.592756], [1.632296, 4.521939, 28.856081], [1.632296, 4.521939, 37.022052], [1.632296, 4.521939, 45.188023], [4.522296, 4.148061, 28.260814], [4.522296, 4.148061, 36.426785], [4.522296, 4.148061, 44.592756], [5.379944, 5.694764, 22.433969], [5.379944, 5.694764, 30.59994], [5.379944, 5.694764, 38.765911], [5.379944, 5.694764, 46.931882], [3.292316, 2.804764, 30.59994], [3.292316, 2.804764, 38.765911], [3.292316, 2.804764, 46.931882], [0.00113, 0.0, 24.475462], [0.00113, 0.0, 32.641433], [0.00113, 0.0, 40.807404], [2.89113, 2.89, 24.475462], [2.89113, 2.89, 32.641433], [2.89113, 2.89, 40.807404], [2.89, 2.89, 0.0], [0.00113, 0.0, 28.558447], [0.00113, 0.0, 36.724418], [0.00113, 0.0, 44.890389], [2.89113, 2.89, 28.558447], [2.89113, 2.89, 36.724418], [2.89113, 2.89, 44.890389], [2.921799, 5.63306, 26.516955], [2.921799, 5.63306, 34.682926], [2.921799, 5.63306, 42.848897], [5.750461, 2.74306, 26.516955], [5.750461, 2.74306, 34.682926], [5.750461, 2.74306, 42.848897], [2.860461, 0.14694, 22.433969], [2.860461, 0.14694, 30.59994], [2.860461, 0.14694, 38.765911], [2.860461, 0.14694, 46.931882], [0.031799, 3.03694, 30.59994], [0.031799, 3.03694, 38.765911], [0.031799, 3.03694, 46.931882]]}, "structure_after_relaxing_A": {"symbols": ["O", "O", "O", "O", "O", "O", "O", "O", "O", "O", "O", "O", "O", "O", "O", "O", "O", "O", "O", "O", "O", "O", "O", "O", "O", "O", "O", "O", "O", "O", "O", "O", "O", "Hf", "Hf", "Hf", "Ti", "Ti", "Ti", "Ti", "Ti", "Hf", "Hf", "Hf", "Ba", "Ba", "Ba", "Ba", "Ba", "Ba", "Ba", "Ba", "Ba", "Ba", "Ba", "O", "O", "O", "O", "O", "O", "O", "O", "O", "O", "O", "O", "O", "O", "O", "O", "O", "O", "O", "O", "O", "O", "O", "O", "O", "O", "O", "O", "O", "O", "O", "O", "O", "O", "O", "O", "O", "O", "O", "Hf", "Hf", "Hf", "Hf", "Hf", "Hf", "Hf", "Hf", "Hf", "Hf", "Hf", "Hf", "Hf", "Sr", "Sr", "Sr", "Sr", "Sr", "Sr", "Sr", "Sr", "Sr", "Sr", "Sr", "Sr", "Sr"], "cell": [[5.78, 0.0, 0.0], [0.0, 5.78, 0.0], [0.00113, 0.0, 48.973375]], "positions": [[1.292624, 1.610922, 48.734142], [1.481743, 1.48121, 8.157208], [1.477253, 1.485636, 16.302849], [4.299203, 1.481339, 8.158379], [4.297418, 1.483014, 16.325916], [1.603455, 4.505926, 48.733238], [1.48162, 4.298661, 8.157235], [1.481118, 4.301197, 16.297401], [4.29908, 4.29879, 8.158406], [4.29842, 4.29908, 16.321725], [0.100322, 5.788052, 2.101918], [0.001372, 5.779987, 10.249769], [0.033398, 5.770952, 18.404275], [2.778959, 2.900302, 2.043008], [2.889655, 2.889987, 10.144749], [2.849961, 2.896891, 18.289199], [1.420721, 1.392847, 4.135806], [1.409408, 1.408661, 12.237282], [1.425764, 1.386935, 20.450699], [4.378539, 1.415962, 4.063191], [4.371948, 1.40879, 12.236112], [4.378805, 1.421096, 20.320364], [1.396121, 4.359539, 4.136313], [1.409285, 4.37121, 12.237309], [1.414028, 4.38184, 20.474677], [4.364008, 4.375349, 4.063485], [4.371825, 4.371339, 12.236139], [4.340946, 4.399735, 20.358129], [5.76171, 0.000167, 6.075006], [5.779861, 1.3e-05, 14.223652], [2.904366, 2.889932, 6.189983], [2.891578, 2.890013, 14.328672], [3.025605, 2.807176, 22.421082], [-0.019645, 0.024835, -0.036577], [0.000411, 0.0, 8.157807], [0.000926, 0.001852, 16.317738], [2.890411, 2.89, 8.157807], [2.883518, 2.89365, 16.307039], [0.020814, -0.003141, 4.083231], [0.000617, 0.0, 12.23671], [-0.018171, 0.021678, 20.411732], [2.887169, 2.887029, 4.107865], [2.890617, 2.89, 12.23671], [2.896123, 2.90664, 20.375311], [2.897898, -0.00886, 2.090513], [2.890496, 1.3e-05, 10.19726], [2.888196, 0.007196, 18.346066], [-0.0056, 2.880205, 2.091367], [0.000532, 2.890013, 10.197257], [-0.001202, 2.89639, 18.341105], [2.893999, 5.778762, 6.135176], [2.890737, 5.779987, 14.27616], [-0.002533, 2.889025, 6.135356], [0.000702, 2.889987, 14.276164], [0.011429, 2.914967, 22.379737], [1.24696, 1.652011, 24.37998], [1.259964, 1.631939, 32.343799], [1.261492, 1.632345, 40.498866], [4.155764, 1.245471, 24.67544], [4.149964, 1.258061, 32.939067], [4.151338, 1.261244, 41.09667], [4.165383, 1.285132, 0.101935], [1.707647, 4.580811, 24.228238], [1.632296, 4.521939, 32.343799], [1.63132, 4.522614, 40.498559], [4.552202, 4.131655, 24.695874], [4.522296, 4.148061, 32.939067], [4.521582, 4.150993, 41.09655], [4.511227, 4.174192, 0.100271], [0.35542, 0.025149, 26.51972], [0.402316, 0.085236, 34.682926], [0.404955, 0.091778, 42.829375], [2.539559, 3.009393, 26.529787], [2.489944, 2.975236, 34.682926], [2.487427, 2.982417, 42.826557], [1.255033, 1.636708, 28.826052], [1.259964, 1.631939, 37.022052], [1.238967, 1.659528, 45.143457], [4.142359, 1.245447, 28.258946], [4.149964, 1.258061, 36.426785], [4.138013, 1.249912, 44.586251], [1.640789, 4.524948, 28.863476], [1.632296, 4.521939, 37.022052], [1.655529, 4.549111, 45.144226], [4.543174, 4.126927, 28.299875], [4.522296, 4.148061, 36.426785], [4.536243, 4.141093, 44.588006], [5.598792, 5.798637, 22.365538], [5.382224, 5.703178, 30.603533], [5.379944, 5.694764, 38.765911], [5.444051, 5.717059, 46.900493], [3.291911, 2.792235, 30.605197], [3.292316, 2.804764, 38.765911], [3.237905, 2.822748, 46.887903], [0.038118, -0.018819, 24.475872], [0.00113, 0.0, 32.641433], [0.001126, 0.001316, 40.797014], [2.885577, 2.879262, 24.497419], [2.89113, 2.89, 32.641433], [2.89176, 2.891486, 40.79528], [2.908713, 2.916071, -0.05782], [-0.002685, -0.00524, 28.564254], [0.00113, 0.0, 36.724418], [0.010831, 0.003058, 44.861853], [2.902223, 2.894043, 28.569194], [2.89113, 2.89, 36.724418], [2.882196, 2.89299, 44.855479], [2.912784, 5.64685, 26.485906], [2.921799, 5.63306, 34.682926], [2.92138, 5.633144, 42.834419], [5.772802, 2.745201, 26.523667], [5.750461, 2.74306, 34.682926], [5.751218, 2.742397, 42.834743], [2.910686, 0.048687, 22.328227], [2.861985, 0.148662, 30.601173], [2.860461, 0.14694, 38.765911], [2.882551, 0.137426, 46.918045], [0.034233, 3.035611, 30.596809], [0.031799, 3.03694, 38.765911], [0.010841, 3.02657, 46.91919]]}}, "run_times": ["r²SCAN relaxation of a strained layer in the DFT code, 4 runs (20 atoms): 47 to 96 s each on 16 vCPUs (Intel Xeon).", "r²SCAN bands and permittivity of a strained layer in the DFT code, 2 runs (20 atoms): 121 to 124 s each on 16 vCPUs (Intel Xeon).", "r²SCAN, HSE06, dielectric-dependent hybrid and spin–orbit levels of a strained layer in the DFT code, 2 runs (20 atoms): 177 to 230 s each on 16 vCPUs (AMD EPYC, Intel Xeon).", "r²SCAN relaxation of the superlattice (120 atoms): 410 s on 16 vCPUs (Intel Xeon)."]}